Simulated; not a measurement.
{"material": "amorphous SiO₂/largely crystalline HfO₂ with an oxide layer of 75% Nb and 25% Sr", "family": "dipole layers between amorphous silica and largely crystalline hafnia", "design": {"dopant": "Sr", "codopant": "Nb", "share": 75}, "added_cations_1e14_per_cm2": {"Nb": 5.44, "Sr": 1.81}, "method": "Learned potentials made this structure. NEP89 quenched the two films, and PET-MAD relaxed them, and then, with every mass set to 25 u, melted the middle of the stack at 5000 K, held it at 3200 K for 4.5 ps, cooled it to 1400 K in 9 ps and then to 100 K, and relaxed it. r²SCAN at 500 eV (PAW, Γ point, dipole correction) then relaxed it for up to 12 steps, towards 0.12 eV/Å. Atoms tagged 0 stayed where the potentials put them, and those tagged 2 moved as one body. The undoped stacks' and crystalline oxides' values were calculated beforehand in the DFT code, with the same PAW files. A threshold shift is the vacuum step of a blank, which is the same stack with a layer of HfO₂, less this stack's.", "check_against_measurements": "This method missed its check: for six elements, differences between mean shifts were 0.32 V off, where 0.25 was allowed and predicting no change gives 0.44. That supports a large change's direction, and not its size. The other quantities are unchecked. No measured shift was compared for Nb. Measured with Sr alone, in other stacks: the most negative of five caps of unknown dose (Kirsch et al., Applied Physics Letters, 2008), whose shifts were 0.25 to 0.6 V in size (Sivasubramani et al., VLSI Symposium 2007).", "limits": "There is no silicon channel, gate metal or fixed charge, and the layer was put at the interface by hand. The potentials have no explicit long-range electrostatics. PET-MAD's energies favour large dipoles more than r²SCAN's do, so it probably exaggerates differences between layers. The slab's free faces can set its gap. The melt's height is fixed by an assumed volume for each oxide, which the added thickness mostly repeats.", "note": "This is one small glass. Its step scatters from glass to glass by 0.6 to 1.2 V, depending on the layer, so only the mean of many is a prediction. A state's shares are as the DFT code divides it among the atoms, and another division would give other shares.", "zero_of_the_shifts": "The blank only adds HfO₂ to HfO₂, which should shift nothing, yet its vacuum step lies 0.26 ± 0.05 V from that of the stack with no layer, for an unknown cause. So the zero of these shifts is unsure by about that much, and those from the blank were mostly more negative than the measured ones.", "threshold_shift_of_all_cells_V": {"mean": -0.516, "standard_error": 0.071, "cells": 128, "mean_from_the_stack_with_no_layer": -0.252}, "r2SCAN": {"vacuum_step_hafnia_less_silica_eV": -1.306, "slab_gap_eV": 3.448, "highest_filled_state_shares": {"O": 0.94, "Si": 0.04, "Hf": 0.0, "Sr": 0.02, "Nb": 0.0}, "lowest_empty_state_shares": {"O": 0.33, "Si": 0.0, "Hf": 0.02, "Sr": 0.01, "Nb": 0.64}, "threshold_shift_V": 0.355, "largest_force_left_eV_per_angstrom": 0.08, "dopants": {"Nb": {"effective_coordination_number": 3.98, "oxygen_bond_angstrom": 1.863, "share_of_its_oxygens_on_Si": 0.23, "share_of_its_oxygens_on_Hf": 0.36}, "Sr": {"effective_coordination_number": 4.53, "oxygen_bond_angstrom": 2.541, "share_of_its_oxygens_on_Si": 0.22, "share_of_its_oxygens_on_Hf": 0.22}}, "Si_O_Si_bridges": 45, "oxygens_on_one_Si": 6, "O_O_bonds": 0}, "structure_from_the_learned_potentials": {"cell_angstrom": [10.5, 10.5, 29.0], "elements": "O O O O Si O O Si O O O Si O O Si O O Si O O O O O O O O O O Si O Si O Si O O Si O Si O O O O Si O Si O O Si O O Si Si Si O O Si O O O O O Si Si O Si Si O Si Si Si O O O O O O O O O O Hf Hf Hf Hf Hf O Hf O O Hf Hf O O O O O O O O Hf O O O Hf Hf O Hf O O Hf Hf O Hf O O Hf O O O O O O Hf O O Hf Hf Hf O O Hf Hf Hf O Hf O O O O O O O O O Sr O O Nb Nb O O O O Nb O O O Nb O Nb O O O Sr O O O O Nb", "tags": "0100001010110000100011001011011001110111011010101010100011111110001101102121212122212111221212222211221212211112222121111221121121112222111112211111111111111111111111111", "positions_angstrom": [[1.927, 1.31, 7.405], [8.367, 9.012, 10.078], [3.949, 4.829, 5.634], [0.362, 1.265, 5.284], [1.901, 1.433, 5.772], [4.692, 8.739, 5.149], [5.851, 8.026, 13.8], [2.369, 4.428, 5.764], [1.542, 1.313, 11.781], [0.579, 6.617, 7.207], [0.33, 6.513, 11.544], [4.716, 6.954, 13.378], [9.398, 4.539, 6.985], [5.057, 4.369, 7.834], [8.849, 8.543, 5.829], [2.846, 0.21, 5.257], [0.831, 9.153, 11.683], [0.757, 1.27, 8.521], [10.086, 7.746, 5.108], [2.122, 8.178, 5.628], [7.28, 7.175, 11.511], [8.765, 4.926, 11.246], [7.41, 8.107, 5.196], [7.438, 3.297, 8.21], [5.44, 2.816, 9.978], [5.612, 6.641, 6.443], [4.813, 7.886, 9.293], [2.436, 7.408, 10.343], [5.364, 5.053, 6.403], [0.602, 3.84, 11.616], [4.743, 2.774, 11.453], [6.166, 9.104, 7.268], [8.04, 3.655, 6.733], [3.176, 3.286, 11.256], [0.166, 5.061, 9.323], [9.059, 8.005, 8.985], [9.86, 1.13, 7.717], [0.423, 0.174, 11.177], [4.597, 1.169, 11.714], [1.128, 2.552, 9.475], [2.357, 2.89, 5.21], [9.517, 0.759, 11.556], [7.669, 5.945, 10.542], [6.804, 4.389, 5.922], [1.672, 2.755, 10.991], [1.598, 4.3, 7.219], [3.983, 9.238, 11.37], [5.981, 8.136, 5.96], [6.521, 9.831, 11.732], [1.528, 5.65, 5.009], [5.13, 10.33, 11.034], [9.491, 1.085, 6.129], [6.109, 3.882, 8.985], [8.904, 10.156, 5.678], [3.611, 9.394, 7.455], [0.962, 7.053, 5.69], [5.008, 5.592, 14.122], [0.111, 7.989, 9.395], [8.398, 6.547, 9.234], [0.805, 0.062, 9.581], [6.425, 5.117, 9.991], [7.749, 8.756, 11.581], [3.957, 7.767, 10.675], [8.875, 8.168, 7.403], [4.966, 9.235, 8.346], [0.256, 5.11, 7.723], [4.548, 6.741, 11.773], [10.359, 5.099, 10.904], [3.306, 9.262, 5.856], [0.937, 7.814, 10.762], [5.259, 10.43, 9.405], [8.444, 2.309, 5.909], [2.525, 6.524, 23.929], [2.519, 0.128, 20.319], [2.521, 1.275, 23.932], [4.227, 0.187, 18.386], [6.023, 8.964, 23.988], [9.664, 2.656, 19.57], [4.27, 1.314, 21.978], [6.112, 0.194, 20.227], [9.524, 5.153, 22.458], [4.273, 2.567, 23.562], [0.774, 7.816, 23.56], [9.366, 4.376, 18.483], [7.772, 7.817, 23.559], [7.762, 8.374, 18.438], [0.786, 6.75, 19.85], [0.79, 8.061, 18.228], [7.772, 1.317, 21.977], [0.773, 2.566, 23.56], [0.774, 1.37, 19.889], [2.524, 8.965, 23.991], [7.838, 0.123, 14.866], [0.775, 4.038, 22.171], [0.769, 1.316, 21.976], [2.524, 3.716, 23.989], [9.522, 6.521, 23.93], [7.77, 6.566, 21.975], [5.98, 5.439, 20.295], [2.541, 9.328, 18.561], [6.021, 6.523, 23.93], [9.523, 3.712, 23.983], [2.487, 7.932, 20.083], [2.526, 10.403, 22.463], [9.627, 9.274, 18.485], [6.023, 1.274, 23.932], [6.023, 5.153, 22.459], [0.192, 0.278, 14.209], [9.698, 4.567, 16.432], [7.745, 6.908, 19.898], [4.302, 1.554, 19.814], [7.773, 9.29, 22.172], [6.023, 10.403, 22.462], [9.524, 8.961, 23.983], [6.024, 3.715, 23.986], [7.78, 1.559, 19.775], [4.271, 6.564, 21.973], [8.607, 8.85, 12.956], [5.985, 7.976, 20.142], [2.375, 2.641, 19.933], [9.488, 5.404, 20.299], [4.273, 4.037, 22.172], [4.273, 7.815, 23.56], [5.851, 4.42, 16.465], [9.63, 1.906, 16.116], [7.774, 2.567, 23.56], [5.934, 9.357, 18.573], [5.946, 4.261, 18.506], [4.273, 9.288, 22.173], [2.543, 5.401, 20.352], [2.667, 4.177, 18.665], [4.271, 6.834, 19.886], [9.525, 10.403, 22.46], [0.777, 9.289, 22.173], [2.524, 5.152, 22.459], [7.773, 4.039, 22.171], [4.268, 8.185, 18.334], [4.752, 0.243, 14.391], [7.718, 5.519, 18.41], [9.586, 7.912, 20.064], [7.718, 0.423, 18.036], [9.524, 1.271, 23.932], [0.772, 6.564, 21.975], [7.11, 2.641, 15.011], [9.275, 2.326, 13.288], [1.972, 5.81, 15.898], [0.808, 0.136, 18.345], [6.101, 9.671, 14.734], [9.615, 9.416, 14.574], [4.216, 5.483, 18.375], [5.95, 9.314, 16.483], [9.493, 9.236, 16.401], [3.292, 7.579, 13.933], [7.95, 1.663, 16.413], [3.887, 3.02, 15.036], [5.544, 3.393, 12.679], [1.709, 3.098, 17.155], [5.429, 3.826, 14.761], [0.792, 5.199, 18.462], [2.039, 7.604, 15.321], [0.435, 7.938, 14.487], [6.149, 2.718, 19.979], [2.488, 9.012, 16.373], [2.528, 1.226, 14.201], [7.704, 2.966, 17.933], [0.876, 3.254, 14.33], [9.453, 0.149, 20.24], [4.316, 2.973, 18.357], [0.909, 4.159, 15.89]]}, "structure_after_r2SCAN": {"cell_angstrom": [10.5, 10.5, 29.0], "elements": "O O O O Si O O Si O O O Si O O Si O O Si O O O O O O O O O O Si O Si O Si O O Si O Si O O O O Si O Si O O Si O O Si Si Si O O Si O O O O O Si Si O Si Si O Si Si Si O O O O O O O O O O Hf Hf Hf Hf Hf O Hf O O Hf Hf O O O O O O O O Hf O O O Hf Hf O Hf O O Hf Hf O Hf O O Hf O O O O O O Hf O O Hf Hf Hf O O Hf Hf Hf O Hf O O O O O O O O O Sr O O Nb Nb O O O O Nb O O O Nb O Nb O O O Sr O O O O Nb", "tags": "0100001010110000100011001011011001110111011010101010100011111110001101102121212122212111221212222211221212211112222121111221121121112222111112211111111111111111111111111", "positions_angstrom": [[1.927, 1.31, 7.405], [7.961, 8.962, 9.942], [3.949, 4.829, 5.634], [0.362, 1.265, 5.284], [1.901, 1.433, 5.772], [4.692, 8.739, 5.149], [5.47, 7.697, 13.634], [2.369, 4.428, 5.764], [1.462, 1.285, 11.785], [0.579, 6.617, 7.207], [0.376, 6.472, 11.552], [4.282, 6.696, 13.172], [9.398, 4.539, 6.985], [5.057, 4.369, 7.834], [8.849, 8.543, 5.829], [2.846, 0.21, 5.257], [0.815, 9.128, 11.674], [0.757, 1.27, 8.521], [10.086, 7.746, 5.108], [2.122, 8.178, 5.628], [7.045, 7.057, 11.429], [8.741, 4.951, 11.221], [7.41, 8.107, 5.196], [7.438, 3.297, 8.21], [5.341, 2.666, 9.851], [5.612, 6.641, 6.443], [4.771, 7.842, 9.219], [2.253, 7.463, 10.041], [5.364, 5.053, 6.403], [0.552, 3.818, 11.599], [4.646, 2.673, 11.331], [6.166, 9.104, 7.268], [8.04, 3.655, 6.733], [3.121, 3.265, 11.17], [0.125, 5.084, 9.315], [8.824, 7.97, 8.972], [9.86, 1.13, 7.717], [0.418, 0.14, 11.136], [4.463, 1.1, 11.666], [1.066, 2.547, 9.479], [2.357, 2.89, 5.21], [9.457, 0.662, 11.4], [7.566, 5.851, 10.498], [6.804, 4.389, 5.922], [1.61, 2.714, 11.01], [1.598, 4.3, 7.219], [3.797, 9.128, 11.263], [5.981, 8.136, 5.96], [6.269, 9.685, 11.826], [1.528, 5.65, 5.009], [4.938, 10.239, 11.032], [9.491, 1.085, 6.129], [6.065, 3.782, 8.962], [8.904, 10.156, 5.678], [3.611, 9.394, 7.455], [0.962, 7.053, 5.69], [4.442, 5.305, 13.903], [-0.187, 8.007, 9.522], [8.202, 6.483, 9.154], [0.858, 0.031, 9.547], [6.359, 4.929, 10.059], [7.477, 8.634, 11.466], [3.77, 7.694, 10.494], [8.875, 8.168, 7.403], [4.966, 9.235, 8.346], [0.256, 5.11, 7.723], [4.208, 6.563, 11.556], [10.344, 5.088, 10.9], [3.306, 9.262, 5.856], [0.833, 7.808, 10.732], [5.232, 10.387, 9.433], [8.444, 2.309, 5.909], [2.045, 6.102, 23.648], [2.051, -0.281, 20.046], [2.041, 0.853, 23.651], [3.742, -0.183, 18.082], [5.542, 8.542, 23.706], [9.193, 2.247, 19.298], [3.79, 0.892, 21.696], [5.616, -0.21, 19.949], [9.043, 4.731, 22.176], [3.793, 2.145, 23.28], [0.294, 7.394, 23.278], [8.847, 3.973, 18.214], [7.292, 7.395, 23.278], [7.301, 7.997, 18.189], [0.319, 6.325, 19.562], [0.337, 7.668, 17.962], [7.292, 0.895, 21.696], [0.293, 2.144, 23.279], [0.285, 0.979, 19.627], [2.043, 8.543, 23.71], [7.432, -0.169, 14.652], [0.294, 3.616, 21.89], [0.289, 0.894, 21.694], [2.043, 3.294, 23.708], [9.042, 6.099, 23.648], [7.29, 6.144, 21.693], [5.494, 5.038, 20.028], [2.068, 8.938, 18.33], [5.541, 6.101, 23.648], [9.043, 3.29, 23.701], [2.011, 7.516, 19.828], [2.045, 9.981, 22.181], [9.163, 8.887, 18.25], [5.542, 0.852, 23.651], [5.543, 4.731, 22.177], [-0.151, 0.133, 14.132], [9.151, 4.3, 16.202], [7.272, 6.524, 19.632], [3.833, 1.151, 19.541], [7.292, 8.868, 21.89], [5.543, 9.981, 22.18], [9.043, 8.539, 23.702], [5.543, 3.293, 23.705], [7.291, 1.174, 19.523], [3.791, 6.142, 21.691], [8.457, 8.717, 12.727], [5.502, 7.575, 19.858], [1.89, 2.226, 19.621], [9.03, 4.988, 20.013], [3.792, 3.616, 21.891], [3.792, 7.393, 23.278], [5.442, 4.13, 16.236], [9.225, 1.604, 16.04], [7.293, 2.145, 23.279], [5.467, 8.965, 18.293], [5.473, 3.875, 18.248], [3.793, 8.866, 21.892], [2.054, 4.984, 20.064], [2.216, 3.767, 18.38], [3.793, 6.435, 19.609], [9.044, 9.981, 22.178], [0.297, 8.867, 21.892], [2.043, 4.73, 22.178], [7.292, 3.617, 21.889], [3.785, 7.797, 18.051], [4.254, -0.101, 14.247], [7.232, 5.152, 18.158], [9.129, 7.493, 19.8], [7.234, 0.06, 17.796], [9.043, 0.849, 23.651], [0.292, 6.142, 21.694], [6.755, 2.372, 14.838], [8.922, 2.211, 13.037], [1.521, 5.663, 15.7], [0.357, -0.227, 18.068], [5.664, 9.389, 14.479], [9.268, 9.259, 14.404], [3.736, 5.088, 18.1], [5.542, 8.982, 16.225], [9.064, 8.956, 16.211], [2.874, 7.39, 13.684], [7.532, 1.306, 16.182], [3.609, 2.671, 14.65], [5.554, 3.291, 12.495], [1.37, 2.798, 16.738], [5.09, 3.587, 14.5], [0.324, 4.754, 18.143], [1.626, 7.422, 15.071], [0.019, 7.718, 14.274], [5.65, 2.314, 19.739], [2.022, 8.87, 16.125], [2.05, 0.909, 15.039], [7.21, 2.595, 17.732], [0.37, 3.19, 14.171], [8.985, -0.258, 19.97], [3.857, 2.564, 18.072], [0.413, 4.05, 15.719]]}, "run_times": ["melt and quench of 2 cells with the learned potential PET-MAD, 64 runs (169 atoms): 2,205 to 4,944 s each on 4 vCPUs (AMD EPYC, Intel Xeon).", "r²SCAN relaxation, 128 runs (169 atoms): 111 to 1,099 s each on 16 vCPUs (AMD EPYC, Intel Xeon).", "HSE06 single point, 4 runs (169 atoms): 455 to 618 s each on 16 vCPUs (AMD EPYC)."]}